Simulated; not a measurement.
{"formula": "Sc5Cu2Sb", "space_group": "I4/mcm", "property": "relaxed structure and formation energy", "method": {"name": "r²SCAN", "program": "dft", "known_error": "On alloys and other crystals with few anions or none in our tests, it missed measured formation enthalpies by 0.05 eV per atom and volumes by 1.5% on average. Its competing phases and elements may have used any of our builds. Put on one zero, their energies agreed within 0.13 meV per atom in nine of ten, but about one magnetic run in fifty ended in another state."}, "notes": ["A learned potential took the relaxation's first steps, and DFT finished it. No distortion of lower symmetry was looked for, except any that an order of spins or orbitals brings, so the crystal may be unstable against one.", "The values with spin–orbit coupling rest on a further run, with no atom moved. All the others leave it out.", "The hull is built from a list of measured and predicted phases of these elements, in the same method. Most of those were relaxed by a learned potential and then loosely by DFT, which in a few left the potential's cell as it was.", "In our tests the cohesive energies of 22 transition metals missed by 0.4 eV per atom on average, and a compound carries its elements' errors in proportion.", "The states at the Fermi level are averaged over about 0.1 eV.", "A label such as Sc1 counts that element's sites, in the structure's order.", "The formation energy is relative to hcp Sc (ferromagnetic in r²SCAN, unlike the real metal; the moments lower that metal by about 40 meV per Sc atom), fcc Cu and rhombohedral Sb.", "Our list of phases has no other structure of this formula, so none was compared."], "structure": {"cell": {"a": 7.39, "c": 11.988}, "sites": [["Sc", "4c", 0, 0, 0], ["Sc", "16l", 0.1558, 0.6558, 0.14], ["Cu", "8h", 0.3696, 0.8696, 0], ["Sb", "4a", 0, 0, 0.25]], "relaxed_in": "r²SCAN", "before_relaxation": {"source": "a calculated one from the Alexandria database", "space_group": "I4/mcm", "cell": {"a": 7.409, "c": 12.056}, "sites": [["Sc", "4c", 0, 0, 0], ["Sc", "16l", 0.155, 0.655, 0.1419], ["Cu", "8h", 0.3684, 0.8684, 0], ["Sb", "4a", 0, 0, 0.25]]}}, "values": {"formation_energy_eV_per_atom": -0.466, "energy_above_hull_meV_per_atom": 16, "cohesive_energy_eV_per_atom": 4.27, "band_gap_eV": 0.0, "states_at_fermi_level_per_eV_per_atom": 1.03, "unenhanced_sommerfeld_coefficient_mJ_per_K2_per_mol_of_atoms": 2.42, "density_g_per_cm3": 4.8, "volume_Å3_per_atom": 20.46, "magnetic_order": "none", "formation_energy_with_spin_orbit_eV_per_atom": -0.466, "band_gap_with_spin_orbit_eV": 0.0, "states_at_fermi_level_with_spin_orbit_per_eV_per_atom": 1.03, "dimensions_of_bonding": 3, "is_polar": false, "nearest_neighbours_Å": {"Sc–Cu": 2.71, "Sc–Sb": 3.0}, "neighbours": {"Sc1": "4 Cu at 2.90 Å, 2 Sb at 3.00 Å and 8 Sc at 3.26 Å", "Sc2": "3 Cu (2 at 2.71 and 1 at 2.79 Å), 2 Sb at 3.09 Å and 7 Sc at 3.26 to 3.50 Å", "Cu": "8 Sc (4 at 2.71, 2 at 2.79 and 2 at 2.90 Å) and 1 Cu at 2.73 Å", "Sb": "10 Sc (2 at 3.00 and 8 at 3.09 Å)"}, "lowest_mixture_of_other_formulas": [{"formula": "Sc2Cu", "space_group": "Pnma", "share_of_atoms": 0.375, "formation_energy_eV_per_atom": -0.205, "structure_is_by_analogy": true}, {"formula": "Sc2Sb", "space_group": "P4/nmm", "share_of_atoms": 0.375, "formation_energy_eV_per_atom": -0.899, "structure_is_from": "the Materials Project"}, {"formula": "ScCu", "space_group": "Pm-3m", "share_of_atoms": 0.25, "formation_energy_eV_per_atom": -0.27, "structure_is_from": "the Materials Project"}], "energy_above_that_mixture_meV_per_atom": 16}, "notes_on_the_results": {"notes": ["The relaxed crystal is itself among the listed phases, one from Alexandria.", "No lower state came from starting with parallel or opposed spins."]}, "run_times": {"relaxation_and_ground_state": ["The learned potential PET-MAD, first guess at the structure, which DFT may not use (16 atoms): 14 s on 4 vCPUs (AMD EPYC).", "r²SCAN single point, 8 runs (16 atoms): from 16 s (5×5×5 k-mesh, light settings) to 50 s (5×5×5 k-mesh, spin-polarised, light settings) on 4 vCPUs (AMD EPYC), summing to 4.4 min.", "r²SCAN single point, 9 runs: from 11 s (16 atoms, 7×7×7 k-mesh) to 35 s (32 atoms, 64 k-points, spin-polarised, light settings) on 16 vCPUs (AMD EPYC), summing to 3.2 min.", "r²SCAN relaxation (16 atoms, 5×5×5 k-mesh, 5 steps): 12 s on 16 vCPUs (AMD EPYC).", "r²SCAN single point with band energies (16 atoms, 128 k-points, bands at 94 k-points): 16 s on 16 vCPUs (AMD EPYC).", "r²SCAN single point with density of states (16 atoms, 75 k-points, 600-point k-mesh for the density of states): 16 s on 16 vCPUs (AMD EPYC).", "r²SCAN+SOC single point with density of states (16 atoms, 75 k-points, 600-point k-mesh for the density of states): 40 s on 16 vCPUs (AMD EPYC).", "Together these used 93 vCPU-minutes."]}}